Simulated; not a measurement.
{"formula": "ScFe2", "space_group": "Fd-3m", "property": "surface energy and work function", "of": {"face": "(1 1 0)", "termination": "half a plane of Fe, with ScFe at 1.24 Å beneath it as cut"}, "method": {"name": "r²SCAN on a slab", "program": "dft", "known_error": "In our r²SCAN tests on four faces of Fe and Ni, work functions were 0.25 to 1.0 eV too low, and Fe's mean surface energy matched measurement; other magnets' are untested."}, "notes": ["The slab was started in the crystal's magnetic order, and no other was tried at the face.", "The surface stress is rough: in our test on one face of a metal, it went from 0.8 to 1.9 N/m with the mesh and the thickness.", "The moments are sizes, for each element's outermost atoms, however deep those lie. Each is within a sphere whose radius is about 0.4 of its atom's shortest bond, so a change in that bond at the face changes the value by that alone.", "The cut leaves half of one plane on each side, and a face that ends in a whole plane can have very different values.", "The cut breaks 39.9 Sc–Fe (2.92 Å), 17.1 Fe–Fe (2.49 Å) and 5.7 Sc–Sc (3.05 Å) bonds per nm², for the two new faces together.", "The slab is bare and stoichiometric. A learned potential (PET-OMat) chose its cut and starting positions, from which r²SCAN relaxed it. A reconstruction may have been missed, and no other thickness was tried.", "The remaining notes are on the crystal's structure and ground state.", "r²SCAN can give a metal moments that are too large, or that the real one lacks, and can choose the wrong order."], "structure": {"origin_choice": 2, "cell": {"a": 7.04}, "sites": [["Sc", "8a", 0.125, 0.125, 0.125], ["Fe", "16d", 0.5, 0.5, 0.5]], "relaxed_in": "r²SCAN", "starting_structure": "a measured one from the Crystallography Open Database", "slab": {"atoms": 60, "thickness_A": 12.4, "surface_cell": {"a": 7.04, "b": 9.96, "gamma": 90.0}}}, "values": {"surface_energy_J_per_m2": 2.07, "work_function_eV": 3.77, "tensile_surface_stress_averaged_over_directions_N_per_m": 0.6, "outer_atoms_move_out_from_slab_middle_A": {"Fe": -0.13}, "moment_within_spheres_of_topmost_atoms_μB": {"Fe": 2.88, "Sc": 0.61}, "their_moment_within_spheres_in_the_crystal_μB": {"Fe": 2.46, "Sc": 0.75}}, "ground_state": {"method": "r²SCAN", "program": "dft", "energy_above_hull_meV_per_atom": 0, "magnetic_order": "ferrimagnetic"}, "notes_on_the_results": {"notes": ["Another cut of this face gives 2.07 J/m², as the mean of its two sides.", "Another cut of this face gives 2.09 J/m², as the mean of its two sides."]}, "run_times": {"this_property": ["The learned potential PET-OMat, first guess at the structure, which DFT may not use (6 atoms): 8 s on 4 vCPUs (AMD EPYC).", "The learned potential PET-OMat, screening and relaxations of candidate slabs, 3 runs (at most 96 atoms): from 23 s (1 face) to 85 s (7 faces) on 16 vCPUs (AMD EPYC), summing to 2.2 min.", "r²SCAN relaxation in a fixed cell, 7 runs (spin-polarised, cell with vacuum): from 34 s (18 atoms, 64 k-points, 4 steps) to 8.2 min (60 atoms, 24 k-points, 5 steps) on 16 vCPUs (AMD EPYC), summing to 21 min.", "r²SCAN single point, 11 runs (spin-polarised): from 38 s (18 atoms, 121 k-points, cell with vacuum) to 6.0 min (60 atoms, 44 k-points, cell with vacuum) on 16 vCPUs (AMD EPYC), summing to 27 min.", "r²SCAN single point, 3 runs (6 atoms, spin-polarised): from 74 s (1,936 k-points) to 2.3 min (2,376 k-points) on 4 vCPUs (AMD EPYC), summing to 5.0 min.", "Together these used 14 vCPU-hours.", "These runs were for 7 cuts of its faces together."]}}